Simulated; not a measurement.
{"formula": "Al0.75Mo0.25P", "space_group": "F-43m", "property": "random alloy", "of": {"alloy": "Al1-xMoxP", "x": 0.25}, "method": {"name": "r²SCAN on a special quasirandom cell of 64 atoms, at 0 K and without the entropy of mixing; the gap is HSE06's without spin–orbit coupling, from that cell's highest filled level to its lowest empty one", "program": "The DFT code, and icet 4.0 for the arrangement", "known_error": "In our one test on a magnet of a 4d or 5d metal HSE06's gap was about 2 eV wider than the measured one, and in 44 magnetic insulators of 3d metals it missed by 0.7 eV on average."}, "notes": ["The gap is that of one small arrangement, whose outermost levels may lie on a few atoms, so it can differ in a larger cell.", "The cell's spins were started in the antiferromagnetic order that was found for MoP. No other start was tried, so a lower state may exist, and a real alloy's spins may be disordered. The mixing energy is taken from each end member's own lowest state, which for AlP has no moments.", "Without a U, r²SCAN's gap in a compound with moments on an open d shell can be several times too narrow, or missing.", "HSE06 can hold up the moments of an open d shell, and open a false gap in a compound that is really a metal, or make a real gap far too wide.", "r²SCAN can choose the wrong magnetic order for an end member, or give one to a crystal that really has none.", "The distances are means over each shared site's 4 nearest atoms.", "Our list of phases has no other structure of this formula, so none was compared."], "caution": "Some of these results are doubtful; see the notes after them.", "structure": {"cell": {"a": 5.469}, "sites": [[{"Al": 0.75, "Mo": 0.25}, "4a", 0, 0, 0], ["P", "4c", 0.25, 0.25, 0.25]], "relaxed_in": "r²SCAN", "starting_structure": "one between the relaxed AlP and MoP, both begun in the structure of AlP, which is a measured one from the Crystallography Open Database"}, "values": {"band_gap_eV": 0.51, "mixing_energy_meV_per_atom": 85.4, "interaction_parameter_eV_per_shared_site": 0.911, "formation_energy_eV_per_atom": -0.44, "net_spin_moment_μB_per_atom": null, "mean_sizes_of_spin_moments_in_atomic_spheres_μB": {"Mo": 0.75}, "density_g_per_cm3": 3.05, "volume_Å3_per_atom": 20.44, "volume_above_vegards_law_percent": 0.0, "mean_nearest_neighbour_distances_Å": {"Al–P": 2.37, "Mo–P": 2.43}}, "ground_state": {"method": "r²SCAN", "program": "dft", "energy_above_hull_meV_per_atom": 296}, "notes_on_the_results": {"notes": ["By a learned potential, MoP would distort in this structure and gain 427 meV per atom. Its energy and volume leave that out, while the alloy's cell was free to distort, so the mixing energy may be too low, and the departure from Vegard's law may be the distortion's.", "Among measured and predicted phases the hull is of AlP (F-43m) and MoP (P-6m2), and lies 211 meV per atom below the end members in this structure, from which the mixing energy is taken.", "Of its spins, 2 of the 7 on Mo ended reversed.", "The cell's net moment of 0.09 μB per atom doesn't count as a value, since it depends on how this one arrangement shares the atoms between the two directions of spin.", "Two Mo atoms in the cell lie only 2.62 Å apart, against 3.63 for the nearest two of Al, so its values may be those of bonded pairs.", "The structure is the supercell's average, in AlP's symmetry, and the atoms lie up to 0.74 Å from its sites. A learned potential took the relaxation's first steps, and DFT finished it.", "The formation energy is relative to fcc Al, bcc Mo and black P (measured enthalpies start from red P or else from white P, which lies higher)."]}, "run_times": {"this_property": ["The learned potential PET-MAD, first guess at the structure, which DFT may not use, 2 runs (2 atoms): 11 to 13 s each on 4 vCPUs.", "r²SCAN single point, 17 runs: from 2 s (2 atoms, 1,024 k-points) to 58 s (8 atoms, 432 k-points, spin-polarised, light settings) on 4 vCPUs, summing to 5.8 min.", "r²SCAN single point, 3 runs (spin-polarised): from 31 s (4 atoms, 2,916 k-points) to 29 min (64 atoms, 96 k-points) on 16 vCPUs (Intel Xeon), summing to 30 min.", "r²SCAN relaxation, 11 runs: from 4 s (2 atoms, 6×6×6 k-mesh, 4 steps) to 3.7 min (4 atoms, 500 k-points, spin-polarised, 23 steps) on 4 vCPUs, summing to 11 min.", "r²SCAN relaxation, 13 runs: from 5 s (2 atoms, 13×13×13 k-mesh, 4 steps) to 14 min (64 atoms, 36 k-points, spin-polarised, 3 steps) on 16 vCPUs, summing to 40 min.", "r²SCAN single point with band energies, 4 runs (2 atoms, 6×6×6 k-mesh): from 1 s (bands at 27 k-points) to 3 s (bands at 11 k-points) on 4 vCPUs (Intel Xeon), summing to 8 s.", "r²SCAN single point with band energies, 4 runs (spin-polarised): from 32 s (8 atoms, 588 k-points, bands at 149 k-points) to 46 min (64 atoms, 96 k-points, bands at 78 k-points) on 16 vCPUs, summing to 89 min.", "The learned potential PET-OMat, relaxations of the shaken end members, with the choice of their supercell (64 atoms): 79 s on 4 vCPUs (Intel Xeon).", "icet and the learned potential PET-OMat, search for a special quasirandom structure, and its relaxation to start DFT from (64 atoms): 35 s on 4 vCPUs (Intel Xeon).", "r²SCAN relaxation, with its SCF unconverged, 2 runs (64 atoms, 36 k-points, spin-polarised): 43 min and 61 min (1 step) on 16 vCPUs (Intel Xeon).", "r²SCAN relaxation, unconverged, 2 runs (64 atoms, 36 k-points, spin-polarised, 6 steps): 96 min to 1.8 h each on 32 vCPUs (AMD EPYC).", "HSE06 single point with band energies, 2 runs (64 atoms, 8 k-points, spin-polarised): 30 min (bands at 2 k-points) and 81 min (bands at 7 k-points) on 32 vCPUs (AMD EPYC).", "HSE06 single point (64 atoms, 8 k-points, spin-polarised): 44 min on 32 vCPUs (AMD EPYC).", "Together these used 263 vCPU-hours.", "Its runs, timed or not, include those on its pure end members."]}}